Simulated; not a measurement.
{"formula": "Sc4Co2Au", "space_group": "R-3m", "property": "relaxed structure and formation energy", "method": {"name": "r²SCAN", "program": "our DFT code", "known_error": "On magnetic metals in our tests, it missed measured formation enthalpies by 0.08 eV per atom and volumes by 2% on average. Its competing phases and elements may have used any of our builds. Put on one zero, their energies agreed within 0.13 meV per atom in nine of ten, but about one magnetic run in fifty ended in another state."}, "notes": ["A learned potential took the relaxation's first steps, and DFT finished it. No distortion of lower symmetry was looked for, except any that an order of spins or orbitals brings, so the crystal may be unstable against one.", "The values with spin–orbit coupling rest on a further run, with no atom moved and the spins started along c. All the others leave it out. In our tests on six compounds, our DFT code and VASP differed by 0.01 eV per atom on average in the coupling's effect on the formation energy.", "The hull is built from a list of measured and predicted phases of these elements, in the same method. Most of those were relaxed by a learned potential and then loosely by DFT, which in a few left the potential's cell as it was.", "In our tests the cohesive energies of 22 transition metals missed by 0.4 eV per atom on average, and a compound carries its elements' errors in proportion.", "The states at the Fermi level are averaged over about 0.1 eV.", "A label such as Sc1 counts that element's sites, in the structure's order.", "The formation energy is relative to hcp Sc (ferromagnetic in r²SCAN, unlike the real metal; the moments lower that metal by about 40 meV per Sc atom), ferromagnetic fcc Co (lower in r²SCAN than its usual form) and fcc Au.", "Our list of phases has no other structure of this formula, so none was compared.", "r²SCAN puts the magnetic metals Cr, Fe and Co too low in energy beside many of their compounds, so one that has been made can seem unstable, most of all where that element is among its competing phases. In our tests, the formation energies of CoSb, Co₂P, Zr₂Co, HfCo₂, FeGe, FeSi and Cr₃Si lay about 0.1 to 0.2 eV per atom above measured ones, but those of Pt's alloys with Cr or Fe (CrPt₃, FePt, FePt₃ and Fe₃Pt) lay about as far below.", "r²SCAN can give a metal moments that are too large, or that the real one lacks, and can choose the wrong order."], "caution": "Some of these results are doubtful; see the notes after them.", "structure": {"cell": {"a": 4.518, "c": 21.713}, "sites": [["Sc", "6c", 0, 0, 0.1315], ["Sc", "6c", 0, 0, 0.3838], ["Co", "6c", 0, 0, 0.2539], ["Au", "3a", 0, 0, 0]], "relaxed_in": "r²SCAN", "before_relaxation": {"source": "a guess, made by putting other elements into a known structure and scaling its cell", "space_group": "R-3m", "cell": {"a": 4.493, "c": 21.746}, "sites": [["Sc", "6c", 0, 0, 0.128], ["Sc", "6c", 0, 0, 0.379], ["Co", "6c", 0, 0, 0.2525], ["Au", "3a", 0, 0, 0]]}}, "values": {"formation_energy_eV_per_atom": -0.319, "energy_above_hull_meV_per_atom": 156, "cohesive_energy_eV_per_atom": 4.46, "band_gap_eV": 0.0, "states_at_fermi_level_per_eV_per_atom": 0.5, "unenhanced_sommerfeld_coefficient_mJ_per_K2_per_mol_of_atoms": 1.17, "density_g_per_cm3": 6.42, "volume_Å3_per_atom": 18.28, "magnetic_order": "antiferromagnetic", "kind_of_order_is_decided_in_this_method": true, "net_moment_μB_per_formula_unit": 0.0, "formation_energy_with_spin_orbit_eV_per_atom": -0.335, "band_gap_with_spin_orbit_eV": 0.0, "states_at_fermi_level_with_spin_orbit_per_eV_per_atom": 0.49, "dimensions_of_bonding": 3, "is_polar": false, "nearest_neighbours_Å": {"Sc–Co": 2.66, "Sc–Au": 2.83}, "neighbours": {"Sc1": "4 Co (1 at 2.66 and 3 at 2.84 Å), 1 Au at 2.86 Å and 6 Sc (3 at 3.02 and 3 at 3.15 Å)", "Sc2": "4 Co (3 at 2.68 and 1 at 2.82 Å), 3 Au at 2.83 Å and 6 Sc (3 at 3.15 and 3 at 3.41 Å)", "Co": "8 Sc at 2.66 to 2.84 Å and 3 Au at 3.13 Å", "Au": "8 Sc (6 at 2.83 and 2 at 2.86 Å) and 6 Co at 3.13 Å"}, "lowest_mixture_of_other_formulas": [{"formula": "ScCo", "space_group": "Pm-3m", "share_of_atoms": 0.571, "formation_energy_eV_per_atom": -0.295, "structure_is_from": "the Materials Project"}, {"formula": "Sc2Au", "space_group": "Pnma", "share_of_atoms": 0.429, "formation_energy_eV_per_atom": -0.715, "structure_is_from": "the Materials Project"}], "energy_above_that_mixture_meV_per_atom": 156}, "notes_on_the_results": {"notes": ["In its magnetic order, a distortion strains the crystal by up to 0.4% and shifts atoms by up to 0.02 Å, which is averaged out in the structure that is given."]}, "run_times": {"relaxation_and_ground_state": ["The learned potential PET-OMat, first guess at the structure, which DFT may not use (7 atoms): 9 s on 4 vCPUs (AMD EPYC).", "Our DFT code, r²SCAN single point, 6 runs: from 8 s (7 atoms, 256 k-points, light settings) to 28 s (14 atoms, 128 k-points, spin-polarised, light settings) on 4 vCPUs (AMD EPYC), summing to 96 s.", "Our DFT code, r²SCAN single point, 8 runs (spin-polarised): from 12 s (14 atoms, 128 k-points, light settings) to 38 s (14 atoms, 432 k-points) on 16 vCPUs (AMD EPYC), summing to 2.8 min.", "Our DFT code, r²SCAN relaxation, 3 runs (spin-polarised, 5 steps): from 14 s (7 atoms, 320 k-points) to 27 s (14 atoms, 160 k-points) on 16 vCPUs (AMD EPYC), summing to 67 s.", "Our DFT code, r²SCAN single point with band energies (14 atoms, 432 k-points, bands at 278 k-points, spin-polarised): 62 s on 16 vCPUs (AMD EPYC).", "Our DFT code, r²SCAN single point with density of states (14 atoms, 80 k-points, 640-point k-mesh for the density of states, spin-polarised): 31 s on 16 vCPUs (AMD EPYC).", "Our DFT code, r²SCAN+SOC single point with density of states (14 atoms, 80 k-points, 640-point k-mesh for the density of states): 1.9 min on 16 vCPUs (AMD EPYC).", "Together these used 2.1 vCPU-hours."]}}